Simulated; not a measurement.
{"formula": "MnPSe3", "space_group": "R-3", "property": "the paramagnet's gap, local moments and mass enhancement, from its d electrons' repulsion", "method": {"name": "DFT+DMFT, starting from the crystal as relaxed in r²SCAN+rVV10", "program": "w2dynamics 1.1.5; Quantum ESPRESSO 7.5; TRIQS 4.0.2", "settings": {"double_counting": "following", "kelvin": 600, "anion_u": true}, "run_in": "r²SCAN+DMFT at 600 K", "by_quantity": ["band gap: r²SCAN+DMFT at 600 K, paramagnetic"], "in_general": "Dynamical mean-field theory solves open d shells' density–density repulsion by quantum Monte Carlo, without magnetic order, spin–orbit coupling or correlations between atoms. It starts from DFT, with a fixed U lowering anions' p levels. U is from linear response (±0.5 eV), and J 70% of the atom's. Gaps are mostly within 1 eV of measurement (Fe₂O₃'s is nearly doubled), γ within about threefold. Some Mott insulators stay metallic. Its bands are r²SCAN's, or PBEsol's if that loop fails, lets a d count run away or loses a high spin. In our tests its gaps on r²SCAN's and PBEsol's bands differed by up to about 0.8 eV, either way. On r²SCAN's its γ was lower in 9 of 10 metals, typically by 15%, and so further below measurement in 8. On r²SCAN's bands over a third of the high-spin oxides of Mn, Fe and Co didn't settle, and so got no values. On PBEsol's, the fluoride MnF₂'s gap is 2 to 4 eV too narrow. Quantum ESPRESSO gives the bands and U. TRIQS gives the orbitals and lattice sums, and w2dynamics the Monte Carlo, which TRIQS repeats. Our own scripts run the loop, fit the self-energy, and derive gaps, masses and γ.", "caveats": ["A broad band may give none, though it holds many states. The gap is found from a self-energy that is continued from imaginary frequencies, so gaps that differ by under about 0.4 eV may differ only by noise.", "Hund's coupling, the double counting and the use of a U on anions were chosen here to suit measured gaps, masses and heat capacities, perhaps including this crystal's."]}, "structure": {"cell": {"a": 6.354, "c": 20.072}, "sites": [["Mn", "6c", 0, 0, 0.1675], ["P", "6c", 0, 0, 0.4446], ["Se", "18f", -0.0009, 0.3351, 0.2512]], "relaxed_in": "r²SCAN+rVV10", "starting_structure": "a calculated one from the Materials Project"}, "values": {"paramagnet's_state_by_DMFT_(insulator_semimetal_bad_metal_damped_metal_or_Fermi_liquid)": "insulator", "paramagnet's_gap_by_DMFT_in_eV": 2.3, "magnetic_ions'_share_of_the_states_at_the_poorer_edge_of_the_gap_by_DMFT_taken_as_0_if_there_is_no_gap_or_a_wide_band_sets_it_in_%": 14, "mass_enhancement_by_DMFT": null, "electronic_heat_capacity_coefficient_γ_by_DMFT_per_formula_unit_in_mJ/(mol_K²)": null, "paramagnet's_largest_lasting_local_moment_along_one_axis_by_DMFT_in_μB": 4.8, "largest_instantaneous_local_moment_along_one_axis_by_DMFT_in_μB": 4.82}, "notes_on_the_results": {"notes": ["DFT+DMFT of the paramagnet at 600 K, by w2dynamics and TRIQS on Quantum ESPRESSO's r²SCAN bands without spin (with a GGA's pseudopotentials). A fixed U, from linear response in other compounds, acts on the p shells: 2 eV on P and 3 eV on Se. The d shells have U from linear response in PBEsol and J at 70% of the free atom's: 5.7 and 0.76 eV for Mn.", "The paramagnet is an insulator, with a gap of 2.3 eV, where the bands have none. In their nearest 0.5 eV, the main bodies of states are 41% Mn d on the filled side and 14% Mn d on the empty one.", "Mn's d shell holds 5.12 electrons with its share of the bonds (5.73 in the bands), and that number fluctuates by ±0.41. Electrons in each orbital, lowest level first (x lies along a, and z at right angles to a and b): t₂g 1.00 × 2; t₂g (dz²) 1.01; eg 1.05 × 2.", "Mn's moment is 4.82 μB at any instant, as a root mean square along one axis, and 4.80 μB of that lasts rather than being screened. Its d states peak at about −3.8, −1.4, +2.7 and +3.5 eV from the middle of the gap. Peaks that lie over 1 eV away are rough, and may merge. A broad band may give none, though it holds many states. The gap is found from a self-energy that is continued from imaginary frequencies, so gaps that differ by under about 0.4 eV may differ only by noise."]}, "run_times": {"this_calculation": ["Quantum ESPRESSO, DFPT@PBEsol linear-response Hubbard U with its ground state (10 atoms, 1 perturbed atom, coarse k- and q-meshes): 68 s on 16 vCPUs (AMD EPYC)."]}}